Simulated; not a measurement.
{"formula": "LaRhTeO6", "space_group": "P-31c", "property": "Seebeck coefficient against doping and temperature", "of": {"carriers": "holes"}, "method": {"name": "Boltzmann equation at a constant relaxation time, on r²SCAN's bands with spin–orbit coupling", "program": "The DFT code and BoltzTraP2 26.3.1", "known_error": "In our only tests with gaps over 1 eV in r²SCAN, on three oxides and TiCoSb, whose gaps reach 2.2 eV, it fell short of all 14 measured coefficients, typically by a third. Our checks add no k-points between the lines that a note describes, so a value can occasionally be off by several times what they show, above all where many bands cross near an edge, as in a supercell."}, "notes": ["Each mass is that of one parabolic band with as many holes and the same conductivity or Seebeck coefficient.", "The values without an axis are for grains of all orientations side by side.", "While one sign of carrier conducts, the coefficient depends on how the relaxation time changes with energy, and not on its length. The second set of values has scattering in proportion to the density of states, which in doped crystals missed measurements by more, nearly always falling short, and sometimes had the wrong sign.", "Doping only moves the Fermi level in the static crystal's bands, which is crude at 10²¹ per cm³. Phonon drag and polarons are left out, and whether the crystal can be so doped or so heated isn't calculated.", "The remaining notes are on the crystal's structure and ground state.", "In our tests on compounds of Rh, Ir, Pd, Pt or Au with oxygen or a halogen, the gap in r²SCAN was typically 30 to 50% narrower than HSE06's, which may itself be too wide."], "caution": "Some of these results are doubtful; see the notes after them.", "structure": {"cell": {"a": 5.238, "c": 10.396}, "sites": [["La", "2b", 0, 0, 0], ["Rh", "2c", "1/3", "2/3", 0.25], ["Te", "2d", "2/3", "1/3", 0.25], ["O", "12i", 0.0135, 0.3723, 0.6457]], "relaxed_in": "r²SCAN", "starting_structure": "a calculated one from the Alexandria database"}, "values": {"net_doping_per_cm3": [1e+18, 1e+19, 1e+20, 1e+21], "seebeck_coefficient_microvolt_per_K": {"300 K": [830, 632, 433, 232], "600 K": [865, 667, 468, 268], "900 K": [892, 694, 495, 296]}, "seebeck_coefficient_with_scattering_by_density_of_states_microvolt_per_K": {"300 K": [836, 637, 438, 234], "600 K": [870, 671, 472, 272], "900 K": [902, 704, 505, 307]}, "seebeck_coefficient_by_axis_microvolt_per_K": {"a": {"300 K": [833, 634, 436, 234], "600 K": [865, 666, 468, 268], "900 K": [891, 692, 494, 295]}, "c": {"300 K": [null, null, null, null], "600 K": [null, null, null, null], "900 K": [null, null, null, null]}}, "conductivity_over_relaxation_time_1e18_per_ohm_m_s": {"300 K": [0.0017, 0.017, 0.17, 1.7], "600 K": [0.0014, 0.014, 0.14, 1.3], "900 K": [0.0011, 0.011, 0.11, 1.1]}, "conductivity_over_relaxation_time_by_axis_1e18_per_ohm_m_s": {"a": {"300 K": [0.0024, 0.024, 0.24, 2.4], "600 K": [0.0019, 0.019, 0.19, 1.9], "900 K": [0.0016, 0.016, 0.16, 1.5]}, "c": {"300 K": [null, null, null, null], "600 K": [null, null, null, null], "900 K": [null, null, null, null]}}, "fermi_level_below_the_valence_band_top_eV": {"300 K": [-0.21, -0.15, -0.09, -0.02], "600 K": [-0.45, -0.33, -0.21, -0.08], "900 K": [-0.7, -0.52, -0.34, -0.16]}, "conductivity_mass_in_electron_masses": {"300 K": [16, 16, 16, 17], "600 K": [21, 21, 21, 21], "900 K": [25, 25, 25, 26]}, "seebeck_mass_in_electron_masses": {"300 K": [14, 14, 14, 13], "600 K": [8.9, 8.9, 8.9, 8.5], "900 K": [7.3, 7.3, 7.3, 7.1]}, "highest_power_factor_over_relaxation_time_1e10_W_per_m_K2_s": {"300 K": 9.2, "600 K": 9.6, "900 K": 9.6}, "doping_at_that_power_factor_per_cm3": {"300 K": 1e+21, "600 K": 1e+21, "900 K": 1e+21}, "seebeck_coefficient_at_that_power_factor_microvolt_per_K": {"300 K": 232, "600 K": 268, "900 K": 296}, "gap_of_these_bands_eV": 2.51}, "ground_state": {"method": "r²SCAN", "program": "dft", "energy_above_hull_meV_per_atom": 0, "magnetic_order": "none"}, "notes_on_the_results": {"notes": ["The holes are so heavy that they may hop rather than move in bands, which the calculation assumes.", "The bands have a gap of 2.51 eV, against a gap of 2.55 eV without spin–orbit coupling. r²SCAN puts empty f bands too low and filled ones too high, so these results would be unreliable if the narrow f bands of La lay near a band edge, which this calculation doesn't tell.", "Within 0.3 eV of their top, the valence bands have maxima at M (one valley), at L (3 valleys, 0.02 eV lower), at M (3 valleys, 0.13 eV lower), at L (3 valleys, 0.19 eV lower) and further off at other points. Valleys with a barrier of under 15 meV between them count as one. Where two bands cross, the interpolation can make the crossing look like a valley.", "The sums count the calculated bands' states within 1.2 eV of the band edges, with BoltzTraP2's limit on the Fermi function's argument (fd._FD_XMAX) set to 60. For the second set, our script finds the mean squared velocity at each energy in bins of 0.005 meV, on up to eight randomly shifted k-meshes.", "BoltzTraP2 interpolated the bands from 100 k-points that symmetry leaves distinct, and misses further points near the edges by about 3 meV. The crystal's lattice planes lie up to 10.4 Å apart, so each k-point near a band edge was put on a line of 16 across the zone, at right angles to those planes. As a check, the sums were repeated with lines of half as many, and with a Fourier series that is smoother from one line to the next, each time with other random shifts. That changes the given tables of Seebeck coefficients and conductivities by 2% or less, with a coefficient's size taken as at least 86 μV/K and at most 500. Any that it changes by over 5%, or doesn't give, is null, as is an axis's coefficient wherever its conductivity is. So is any mass or power factor that rests on one, or itself changes by over 10%, or whose best doping isn't settled.", "The highest power factor is sought among the dopings of 10¹⁷ to 10²¹ per cm³ that give the coefficient the carriers' own sign, and leave the Fermi level within 0.5 eV of the gap. At 300, 600 and 900 K it is still rising at one of those limits."]}, "run_times": {"this_property": ["r²SCAN+SOC single point with band energies, 2 runs (18 atoms, 48 k-points, bands at 28 k-points): 14 to 15 s each on 16 vCPUs (AMD EPYC).", "r²SCAN+SOC single point with band energies (18 atoms, 48 k-points, bands at 78 k-points): 3.1 min on 4 vCPUs (Intel Xeon).", "BoltzTraP2, band interpolation and Boltzmann transport, 3 runs (18 atoms, 12 bands): from 15 s to 31 s (both of those: 100 irreducible k-points) on 4 vCPUs (AMD EPYC), summing to 64 s.", "BoltzTraP2, band interpolation and search for valleys (18 atoms, 12 bands, 28 irreducible k-points): 3 s on 4 vCPUs (Intel Xeon).", "Together these used 25 vCPU-minutes."]}}